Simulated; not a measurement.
{"formula": "Rh3Pt3B2", "space_group": "Cmcm", "property": "core-level shift in X-ray photoemission", "of": {"line": "Pt 4f", "reference": "platinum, in space group 225"}, "method": {"name": "r²SCAN without spin–orbit coupling, with a core electron lifted to the Fermi level on one atom in a supercell of 80 atoms, and the valence electrons relaxed (ΔSCF). Our own script subtracts the reference crystal's result", "program": "VASP 6.6.1", "known_error": "In our tests on 43 lines of metals it missed the measured shifts by 0.3 eV on average, and Pd's and Pt's in intermetallics were about 0.6 too high."}, "notes": ["The sites of Pt are numbered as the structure lists them, and a value without a site is the mean over its atoms.", "A positive shift is a higher binding energy than the reference's. The initial-state part is from the level's depth in the ground state, and the screening part is positive where the hole is screened less well than in the reference. Satellites, vibrations and surfaces are left out.", "The level's depth is from the crystal's own cell, and the screening part from two runs of the supercell with the same settings, with the hole and without. There the hole's atom is a species of its own, and the others may have softer PAW files.", "The reference was calculated at its measured structure."], "structure": {"cell": {"a": 3.577, "b": 10.56, "c": 10.918}, "sites": [["Rh", "4c", 0, 0.1585, 0.25], ["Rh", "8f", 0, 0.1545, 0.5025], ["Pt", "4c", 0, 0.8502, 0.25], ["Pt", "8f", 0, 0.491, 0.6255], ["B", "8f", 0, 0.3091, 0.1161]], "relaxed_in": "r²SCAN", "starting_structure": "a calculated one from the Alexandria database"}, "values": {"binding_energy_from_the_fermi_level_eV": 71.65, "binding_energy_shift_eV": 0.58, "initial_state_part_eV": 0.21, "screening_part_eV": 0.37, "binding_energy_from_the_fermi_level_by_site_eV": {"Pt1": 71.81, "Pt2": 71.57}, "binding_energy_shift_by_site_eV": {"Pt1": 0.74, "Pt2": 0.5}, "initial_state_part_by_site_eV": {"Pt1": 0.3, "Pt2": 0.16}, "screening_part_by_site_eV": {"Pt1": 0.43, "Pt2": 0.34}, "counted_from": "the Fermi level", "reference_counted_from": "the Fermi level"}, "ground_state": {"method": "r²SCAN", "program": "our DFT code", "energy_above_hull_meV_per_atom": 54, "magnetic_order": "none"}, "run_times": {"this_property": ["VASP, r²SCAN ground state with its core levels, 2 runs: 17 s (1 atom, 24×24×24 k-mesh) and 17 min (16 atoms, 450 k-points) on 16 vCPUs (AMD EPYC).", "VASP, r²SCAN ΔSCF core-level binding energy from a ground state and a core-hole run, 3 runs: from 4.8 min (27 atoms, 4×4×4 k-mesh) to 43 min (80 atoms, 3×3×3 k-mesh) on 16 vCPUs (AMD EPYC), summing to 67 min.", "Together these used 23 vCPU-hours.", "Its runs, timed or not, include those on its reference."]}}